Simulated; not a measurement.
{"formula": "CdTc2O8", "space_group": "P-3m1", "property": "Bader charges", "method": {"name": "r²SCAN+rVV10, with Bader's analysis of the density", "program": "our DFT code", "known_error": "In our tests on over 100 crystals, our DFT code's and VASP's mean charges of an element differed by 0.01 e in the median, and by about 0.3 e at most, in perchlorates, where our DFT code's match a calculation with all the electrons."}, "notes": ["Sites are numbered by element in the order of the structure's list, and are given only where an element's atoms differ by 0.05 e or more.", "A Bader charge is not an oxidation state: in a salt it's usually smaller, and in an alloy it also counts how the atoms share the space.", "Our own script averages the atoms' charges, and gives any maximum of the density on a bond between two like atoms of a non-metal or metalloid to those atoms.", "The remaining notes are on the crystal's structure and ground state.", "The gap in r²SCAN+rVV10 is typically 20 to 30% too narrow, by our tests."], "structure": {"cell": {"a": 6.16, "c": 4.941}, "sites": [["Cd", "1a", 0, 0, 0], ["Tc", "2d", "1/3", "2/3", 0.344], ["O", "2d", "1/3", "2/3", 0.6859], ["O", "6i", 0.1798, 0.8202, 0.2388]], "relaxed_in": "r²SCAN+rVV10", "starting_structure": "a calculated one from the Open Quantum Materials Database"}, "values": {"mean_charges_e": {"Cd": 1.53, "Tc": 2.63, "O": -0.85}, "charges_of_unlike_sites_e": {"O1": -0.76, "O2": -0.88}, "mean_basin_volumes_Å3": {"Cd": 14.4, "Tc": 10.6, "O": 15.9}}, "ground_state": {"method": "r²SCAN+rVV10", "program": "our DFT code", "energy_above_hull_meV_per_atom": 0, "magnetic_order": "none"}, "run_times": {"this_property": ["Our DFT code, r²SCAN+rVV10 single point with Bader charges (11 atoms, 252 k-points): 13 s on 4 vCPUs (Intel Xeon)."]}}